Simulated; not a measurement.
{"series": "Capture at the levels of Al_Si–O_C in 4H-SiC", "what_changes": "the charge", "about": "These values are gathered from the members' own records, and the series may have further members that aren't given here. A pair of members is compared in the methods that have both. The methods disagree on it if two put it in opposite orders, each by more than any stated margin, and it's otherwise too close to tell if one is within that margin. Signs are counted likewise. A percentage is null where the mean size is within the margin. Agreement between methods doesn't show that they're right.", "quantities": [{"quantity": "the level above the valence band, in eV", "methods_and_checks": ["DFT, in supercells of 120 to 224 sites, with the screened hybrid HSE06, r²SCAN with 1/ε∞ of exact exchange (DD-r²SCAN), the middle-range hybrid HISS and plain r²SCAN. Each has its own band edges and its own curves, along the line between the two charges' minima. A small v is a vacancy. HSE06's levels passed their lab check, missing 55 measured ones, mostly in Si, Ge and GaN, by 0.13 eV on average (10% of the gap), while HISS's and r²SCAN's failed it. HSE06's differences within a host missed by 0.14 eV, nearly their own mean size, its only three in oxides were about 0.4 eV too shallow, and no gate oxide or silicon nitride was checked."], "members": [{"member": "(+1/0)", "note": "It lies on the hexagonal site of C and the quasi-cubic site of Si. Its own record has further notes.", "HSE06": 2.63, "DD-r²SCAN": 2.71, "HISS": 2.96, "r²SCAN": 2.19}, {"member": "(0/-1)", "note": "It lies on the hexagonal site of C and the quasi-cubic site of Si.", "HSE06": 2.9, "DD-r²SCAN": 3.13, "HISS": 3.33, "r²SCAN": 2.57}], "agreement": {"margin": 0.03, "all methods": {"on_each_member's_sign": {"agree": 2, "disagree": 0}, "on_each_pair's_order": {"disagree": 0}}, "DD-r²SCAN against HSE06": {"on_each_member's_sign": {"agree": 2, "disagree": 0}, "on_each_pair's_order": {"disagree": 0}, "mean_difference": 0.155, "mean_absolute_difference_as_percent_of_the_mean_size": 5.6, "mean_absolute_difference_in_changes_between_members_as_percent_of_their_mean_size": 55.6}, "HISS against HSE06": {"on_each_member's_sign": {"agree": 2, "disagree": 0}, "on_each_pair's_order": {"disagree": 0}, "mean_difference": 0.38, "mean_absolute_difference_as_percent_of_the_mean_size": 13.7, "mean_absolute_difference_in_changes_between_members_as_percent_of_their_mean_size": 37.0}, "r²SCAN against HSE06": {"on_each_member's_sign": {"agree": 2, "disagree": 0}, "on_each_pair's_order": {"disagree": 0}, "mean_difference": -0.385, "mean_absolute_difference_as_percent_of_the_mean_size": 13.9, "mean_absolute_difference_in_changes_between_members_as_percent_of_their_mean_size": 40.7}}}, {"quantity": "the mean of the two charges' relaxation energies, in eV", "methods_and_checks": ["DFT, in supercells of 120 to 224 sites, with the screened hybrid HSE06, r²SCAN with 1/ε∞ of exact exchange (DD-r²SCAN), the middle-range hybrid HISS and plain r²SCAN. Each has its own band edges and its own curves, along the line between the two charges' minima. A small v is a vacancy. These missed their lab check: 20 in HSE06, mostly in GaN, were too large by 0.17 eV on average (53% of their mean), as an offset and not a factor, though changes within a host were good to 28%."], "members": [{"member": "(+1/0)", "note": "It lies on the hexagonal site of C and the quasi-cubic site of Si. Its own record has further notes.", "HSE06": 0.64, "DD-r²SCAN": 0.76, "HISS": 0.83, "r²SCAN": 0.61}, {"member": "(0/-1)", "note": "It lies on the hexagonal site of C and the quasi-cubic site of Si.", "HSE06": 0.61, "DD-r²SCAN": 0.64, "HISS": 0.7, "r²SCAN": 0.55}], "agreement": {"margin": 0.03, "all methods": {"on_each_member's_sign": {"agree": 2, "disagree": 0}, "on_each_pair's_order": {"agree": 0, "disagree": 0}}, "DD-r²SCAN against HSE06": {"on_each_member's_sign": {"agree": 2, "disagree": 0}, "on_each_pair's_order": {"agree": 0, "disagree": 0}, "mean_difference": 0.075, "mean_absolute_difference_as_percent_of_the_mean_size": 12.0, "mean_absolute_difference_in_changes_between_members_as_percent_of_their_mean_size": 300.0}, "HISS against HSE06": {"on_each_member's_sign": {"agree": 2, "disagree": 0}, "on_each_pair's_order": {"agree": 0, "disagree": 0}, "mean_difference": 0.14, "mean_absolute_difference_as_percent_of_the_mean_size": 22.4, "mean_absolute_difference_in_changes_between_members_as_percent_of_their_mean_size": 333.3}, "r²SCAN against HSE06": {"on_each_member's_sign": {"agree": 2, "disagree": 0}, "on_each_pair's_order": {"agree": 0, "disagree": 0}, "mean_difference": -0.045, "mean_absolute_difference_as_percent_of_the_mean_size": 7.2, "mean_absolute_difference_in_changes_between_members_as_percent_of_their_mean_size": 100.0}}}, {"quantity": "the classical barrier to capturing an electron, in eV, where the level is in the gap and the curves give one under 2.5", "methods_and_checks": ["DFT, in supercells of 120 to 224 sites, with the screened hybrid HSE06, r²SCAN with 1/ε∞ of exact exchange (DD-r²SCAN), the middle-range hybrid HISS and plain r²SCAN. Each has its own band edges and its own curves, along the line between the two charges' minima. A small v is a vacancy. These missed their lab check: half of 16 in HSE06 were 0.12 to 2.3 eV where the measured activation energy is under 0.09, so a high one doesn't show that the real capture is slow."], "members": [{"member": "(+1/0)", "note": "It lies on the hexagonal site of C and the quasi-cubic site of Si. Its own record has further notes. HISS's rests on an extended curve. In HSE06 and DD-r²SCAN the carrier moves to other atoms on the way to the conduction band, and the curves follow it.", "HSE06": 0.01, "DD-r²SCAN": 0.08, "HISS": 0.01, "r²SCAN": 0.0}, {"member": "(0/-1)", "note": "It lies on the hexagonal site of C and the quasi-cubic site of Si.", "HSE06": 0.04, "DD-r²SCAN": 0.01, "HISS": 0.02}]}, {"quantity": "the classical barrier to capturing a hole, in eV, where the level is in the gap and the curves give one under 2.5", "methods_and_checks": ["DFT, in supercells of 120 to 224 sites, with the screened hybrid HSE06, r²SCAN with 1/ε∞ of exact exchange (DD-r²SCAN), the middle-range hybrid HISS and plain r²SCAN. Each has its own band edges and its own curves, along the line between the two charges' minima. A small v is a vacancy. These missed their lab check: half of 16 in HSE06 were 0.12 to 2.3 eV where the measured activation energy is under 0.09, so a high one doesn't show that the real capture is slow."], "members": [{"member": "(+1/0)", "note": "It lies on the hexagonal site of C and the quasi-cubic site of Si. Its own record has further notes. HSE06's is over 2.5."}, {"member": "(0/-1)", "note": "It lies on the hexagonal site of C and the quasi-cubic site of Si. HSE06's, DD-r²SCAN's, HISS's and r²SCAN's rest on an extended curve."}]}]}